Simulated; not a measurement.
{"step": "SiI3N(C(CH3)(NCH(CH3)2))(CH(CH3)2)* → iPr-amd* + SiI3*", "abbreviations": {"iPr-amd": "N,N'-diisopropylacetamidinate, C8H17N2"}, "face": "NiSi₂(111)", "about": "Part of a network of reactions for the thermal atomic layer deposition of NiSi2 on itself. The slab was cut from the crystal at rev-vdW-DF2's lattice (a = 5.437 Å), and is 10.9 Å thick, with its lowest 50% of atoms held and Si outermost. In rev-vdW-DF2 it had the lowest surface energy of 18 endings of 9 low-index faces that aren't polar, each in its smallest cell, at chemical potentials midway between those of the film's equilibria with its two neighbouring solids. In rev-vdW-DF2's tests of this slab with Cl, CO and an adatom, a finer k-mesh than the energies' moved an energy of adsorption by up to 0.02 eV (2.5%), a wider cell (where the site was the same) by 0.009 eV (1.1%), and more held layers by 0.01 eV (1.2%), where the percentages are of those energies' mean size.", "method": "Plane-wave PAW DFT in our DFT code. rev-vdW-DF2 made the structures and vibrations, from starts that learned potentials proposed, and r²SCAN+rVV10, optB88-vdW and RPBE are single points on those structures. optB88-vdW is close kin to rev-vdW-DF2, so their agreement shows little, and RPBE has no dispersion, so it binds large fragments too weakly. A star marks what is adsorbed. Each fragment is alone in its cell on a clean face, where a film that grows is crowded and rough. Energies are electronic, with no zero-point energy unless they say so. The slab is Ni48Si96, with its lowest 72 atoms held, in a cell of 1.54 nm² by 32.5 Å, with a dipole correction. Its k-mesh is 2×2 shifted for structures and 2×2 shifted for energies, which are extrapolated from a Gaussian smearing of 0.2 eV. Each energy had a search for lower electronic states. rev-vdW-DF2's also tested for a magnet, and the other methods have spin only where it found one. Wavenumbers are with the slab held still, so by the reduced mass the stretch of a bond to one of its atoms is too low, by up to about half where that atom is much the lighter. Reactants and products are each at their lowest found, and apart, from runs that aren't among those timed here. For a metal complex that any cycle doses, a whole silane, H2, O2, O3 and N2O, that is only among the forms in which it lands from the gas. Free molecules and solids were relaxed in rev-vdW-DF2 too, in cells and meshes of their own, and each method has one cutoff for them and the slab. Atoms count as bonded within 1.22 times the sum of their covalent radii plus 0.1 Å, and hollows of different stacking aren't told apart.", "search": "The learned potential PET-MAD began 18 scans and 40 guesses with the bonds half made, and refined the lowest, which it also tried at 24 other places. Another learned potential climbed from 32 copies of the lowest tops. DFT tried 2 of the lowest paths, and a lower one may exist. Moves between sites and conformers are taken to be faster than the step. One calculator jumped between all these structures, which is the likely cause of any warning on its trajectory's energy.", "known_errors": ["Against 15 barriers of small molecules on Ru, Rh, Ir and NiAl, derived from measurements (three are those of functionals that match molecular beams, one of them RPBE), the mean absolute error was 0.41 eV (46% of the mean size) in rev-vdW-DF2, 0.50 (55%) in r²SCAN+rVV10, 0.35 (39%) in optB88-vdW and 0.16 (18%) in RPBE. On average rev-vdW-DF2 put the 7 from the gas 0.56 eV (77%) too low, the 5 splittings on the surface 0.29 eV (31%) too low and the 3 recombinations 0.28 eV (22%) too high. In rev-vdW-DF2, 29 differences between them of over 0.2 eV (0.87 on average) were 58% off, and 86% had the right sign. So rev-vdW-DF2 missed our pass mark (0.2 eV and 25%, with differences under 50% off and 85% right in sign). RPBE met it. Trends between faces are barely tested. No measured case had a halogen, a precursor or a large ligand, or was on Mo or a silicide.", "A random 162 steps were searched again on PET-MAD alone, about three times as hard and from another seed. In rev-vdW-DF2 its top was over 0.1 eV lower (about 14% of a typical barrier) in 24, and that much higher in 11. Only 10 of the lower ones were converged saddles that lead to the products, and those were at most 0.5 eV lower.", "As a test of the program alone, VASP made r²SCAN+rVV10 single points on the same structures for 1099 steps of smaller fragments without spin. Its barriers differed from our DFT code's by a mean 0.004 eV (0.6% of their mean size), and by at most 0.03."], "outcome": "The top is a saddle that was converged on DFT's forces, with a negative curvature along its mode. DFT relaxations from its two sides gave the structures before and after it. Those could stop at 0.05 eV/Å, so either may be a shelf and no true minimum.", "in_rev-vdW-DF2": {"apart": {"SiI3N(C(CH3)(NCH(CH3)2))(CH(CH3)2)*": "no bond to the slab", "iPr-amd*": "N to 1 Si (×2)", "SiI3*": "Si to 1 Si"}, "along_the_path": {"before": {"eV_against_the_top_on_the_structures_mesh": -1.4, "parting_N17–Si28_Å": 1.74, "bonded": "N to 1 Si"}, "top": {"eV_against_the_top_on_the_structures_mesh": 0.0, "parting_N17–Si28_Å": 3.02, "bonded": "N to 1 Si"}, "after": {"eV_against_the_top_on_the_structures_mesh": -1.88, "parting_N17–Si28_Å": 6.07, "bonded": "N to 1 Si; Si to 1 Si; I to 1 Si (×2)"}}, "at_the_top": {"bonds_to_the_slab_Å": {"N6–Si(s)": [1.81]}, "own_bonds_Å": {"C1–C5": 1.5, "C5–N6": 1.42, "N6–C7": 1.51, "C7–C9": 1.53, "C7–C13": 1.52, "C5–N17": 1.29, "N17–C18": 1.46, "C18–C20": 1.54, "C18–C24": 1.53, "Si28–I29": 2.51, "Si28–I30": 2.6, "Si28–I31": 2.53}, "bader_charge_e": -0.88, "bader_charges_e": {"C1": 0.0, "C5": 0.99, "N6": -1.36, "C7": 0.31, "C9": 0.01, "C13": 0.01, "N17": -1.12, "C18": 0.37, "C20": 0.02, "C24": 0.03, "Si28": 0.99, "I29": -0.38, "I30": -0.38, "I31": -0.38}, "work_function_eV": {"clean": 4.74, "with_it": 5.17}, "moment_of_the_cell_μB": 0.78, "largest_move_of_a_slab_atom_Å": 0.36, "wavenumbers_cm-1": "51i 5 10 15 16 26 29 50 58 59 68 88 89 97 134 144 166 181 185 196 206 212 228 231 248 266 298 309 311 334 366 387 419 455 466 513 587 593 791 833 857 892 899 907 919 927 945 990 1036 1087 1093 1104 1120 1149 1162 1184 1264 1300 1316 1337 1341 1345 1355 1359 1364 1372 1392 1416 1417 1427 1428 1434 1441 1442 1453 1547 2909 2926 2926 2932 2941 2948 2970 2982 2995 2998 3009 3010 3011 3014 3018 3022 3024"}}, "notes": ["SiI3N(C(CH3)(NCH(CH3)2))(CH(CH3)2)* is taken as it lands from the gas, with no full bond from its Si to the slab. A form with one may be much lower, and may be the one in which it lands on another face.", "Whatever has over nine atoms other than H is in a wider cell than the rest. Each energy is taken against its own cell's clean slab.", "In RPBE the reactant lies above the free molecule at this structure, so that method's rates here mean little."], "run_times": ["a search for a fragment's poses with the learned potential PET-MAD (175 atoms): 1,761 s on 16 vCPUs (AMD EPYC).", "a search for a step's saddles with the learned potential PET-MAD (175 atoms): 5,224 s on 16 vCPUs (AMD EPYC).", "rev-vdW-DF2 search for a saddle and its ends in our DFT code, with the learned potential PET-MAD choosing the steps, 2 runs (175 atoms): 667 to 2,709 s each on 16 vCPUs (AMD EPYC).", "rev-vdW-DF2 relaxation of a slab in our DFT code (144 atoms): 56 s on 16 vCPUs (AMD EPYC).", "rev-vdW-DF2 single point on a slab in our DFT code, with a search for lower electronic states, 3 runs (144 to 175 atoms): 79 to 1,573 s each on 16 vCPUs (AMD EPYC, Intel Xeon).", "r²SCAN+rVV10 single point on a slab in our DFT code, with a search for lower electronic states, 2 runs (144 to 175 atoms): 226 to 746 s each on 16 vCPUs (AMD EPYC).", "optB88-vdW single point on a slab in our DFT code, with a search for lower electronic states, 2 runs (144 to 175 atoms): 64 to 451 s each on 16 vCPUs (AMD EPYC).", "RPBE single point on a slab in our DFT code, with a search for lower electronic states, 2 runs (144 to 175 atoms): 70 to 683 s each on 16 vCPUs (AMD EPYC).", "searches for saddles and their ends with a learned potential, and not DFT (175 atoms): 40 s on one shared H100.", "rev-vdW-DF2 force constants of an adsorbate by finite differences in our DFT code, 6 runs (175 atoms): 1,633 to 4,870 s each on 16 vCPUs (AMD EPYC, Intel Xeon)."]}